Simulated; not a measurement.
{"formula": "ScHfMo4", "space_group": "F-43m", "property": "relaxed structure and formation energy", "method": {"name": "r²SCAN", "program": "dft", "known_error": "On alloys and other crystals with few anions or none in our tests, it missed measured formation enthalpies by 0.05 eV per atom and volumes by 1.5% on average. Its competing phases and elements may have used any of our builds. Put on one zero, their energies agreed within 0.13 meV per atom in nine of ten, but about one magnetic run in fifty ended in another state."}, "notes": ["A learned potential took the relaxation's first steps, and DFT finished it. No distortion of lower symmetry was looked for, except any that an order of spins or orbitals brings, so the crystal may be unstable against one.", "The values with spin–orbit coupling rest on a further run, with no atom moved. All the others leave it out.", "The hull is built from a list of measured and predicted phases of these elements, in the same method. Most of those were relaxed by a learned potential and then loosely by DFT, which in a few left the potential's cell as it was.", "In our tests the cohesive energies of 22 transition metals missed by 0.4 eV per atom on average, and a compound carries its elements' errors in proportion.", "The states at the Fermi level are averaged over about 0.1 eV.", "Our list of phases has no other structure of this formula, so none was compared."], "structure": {"cell": {"a": 7.556}, "sites": [["Sc", "4a", 0, 0, 0], ["Hf", "4c", 0.25, 0.25, 0.25], ["Mo", "16e", 0.6252, 0.6252, 0.6252]], "relaxed_in": "r²SCAN", "before_relaxation": {"source": "a calculated one from the Alexandria database", "space_group": "F-43m", "cell": {"a": 7.581}, "sites": [["Sc", "4a", 0, 0, 0], ["Hf", "4c", 0.25, 0.25, 0.25], ["Mo", "16e", 0.6251, 0.6251, 0.6251]]}}, "values": {"formation_energy_eV_per_atom": -0.072, "energy_above_hull_meV_per_atom": 11, "cohesive_energy_eV_per_atom": 5.56, "band_gap_eV": 0.0, "states_at_fermi_level_per_eV_per_atom": 0.72, "unenhanced_sommerfeld_coefficient_mJ_per_K2_per_mol_of_atoms": 1.69, "density_g_per_cm3": 9.35, "volume_Å3_per_atom": 17.98, "magnetic_order": "none", "formation_energy_with_spin_orbit_eV_per_atom": -0.072, "band_gap_with_spin_orbit_eV": 0.0, "states_at_fermi_level_with_spin_orbit_per_eV_per_atom": 0.72, "dimensions_of_bonding": 3, "is_polar": false, "nearest_neighbours_Å": {"Mo–Mo": 2.67, "Hf–Mo": 3.13, "Sc–Mo": 3.13}, "neighbours": {"Sc": "12 Mo at 3.13 Å and 4 Hf at 3.27 Å", "Hf": "12 Mo at 3.13 Å and 4 Sc at 3.27 Å", "Mo": "6 Mo (3 at 2.67 and 3 at 2.68 Å), 3 Sc at 3.13 Å and 3 Hf at 3.13 Å [icosahedron]"}, "lowest_mixture_of_other_formulas": [{"formula": "HfMo2", "space_group": "Fd-3m", "share_of_atoms": 0.5, "formation_energy_eV_per_atom": -0.166, "structure_is_from": "the Materials Project"}, {"formula": "Mo", "share_of_atoms": 0.333}, {"formula": "Sc", "share_of_atoms": 0.167}], "energy_above_that_mixture_meV_per_atom": 11}, "notes_on_the_results": {"notes": ["The formation energy is relative to hcp Sc (ferromagnetic in r²SCAN, unlike the real metal; the moments lower that metal by about 40 meV per Sc atom), hcp Hf and bcc Mo.", "The relaxed crystal is itself among the listed phases, one from Alexandria.", "No lower state came from starting with parallel spins."]}, "run_times": {"relaxation_and_ground_state": ["The learned potential PET-MAD, first guess at the structure, which DFT may not use (6 atoms): 18 s on 4 vCPUs (AMD EPYC).", "r²SCAN single point, 5 runs (6 atoms): from 5 s (7×7×7 k-mesh, light settings) to 19 s (5×5×5 k-mesh, spin-polarised) on 4 vCPUs, summing to 51 s.", "r²SCAN relaxation (6 atoms, 7×7×7 k-mesh, 4 steps): 10 s on 4 vCPUs (Intel Xeon).", "r²SCAN single point with band energies (6 atoms, 432 k-points, bands at 72 k-points): 11 s on 4 vCPUs (Intel Xeon).", "r²SCAN single point with density of states (6 atoms, 6×6×6 k-mesh, 12×12×12 k-mesh for the density of states): 12 s on 4 vCPUs (Intel Xeon).", "r²SCAN+SOC single point with density of states (6 atoms, 6×6×6 k-mesh, 12×12×12 k-mesh for the density of states): 15 s on 16 vCPUs (AMD EPYC).", "Together these used 11 vCPU-minutes."]}}